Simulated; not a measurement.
{"material": "amorphous SiO₂/largely crystalline HfO₂ with an oxide layer of 75% Al and 25% Po", "family": "dipole layers between amorphous silica and largely crystalline hafnia", "design": {"dopant": "Po", "codopant": "Al", "share": 75}, "added_cations_1e14_per_cm2": {"Al": 5.44, "Po": 1.81}, "method": "Learned potentials made this structure. NEP89 quenched the two films, and PET-MAD relaxed them, and then, with every mass set to 25 u, melted the middle of the stack at 5000 K, held it at 3200 K for 4.5 ps, cooled it to 1400 K in 9 ps and then to 100 K, and relaxed it. r²SCAN at 500 eV (PAW, Γ point, dipole correction) then relaxed it for up to 12 steps, towards 0.12 eV/Å. Atoms tagged 0 stayed where the potentials put them, and those tagged 2 moved as one body. The undoped stacks' and crystalline oxides' values were calculated beforehand in the DFT code, with the same PAW files. A threshold shift is the vacuum step of a blank, which is the same stack with a layer of HfO₂, less this stack's.", "check_against_measurements": "This method missed its check: for six elements, differences between mean shifts were 0.32 V off, where 0.25 was allowed and predicting no change gives 0.44. That supports a large change's direction, and not its size. The other quantities are unchecked. Measured with Al alone, in other stacks: +40 mV for each 10¹⁴/cm² (Suarez-Segovia et al., IEEE Electron Device Letters), and +0.12 V for 0.56 nm of its oxide (Zheng et al., IEEE Transactions on Electron Devices, 2022). No measured shift was compared for Po.", "limits": "There is no silicon channel, gate metal or fixed charge, and the layer was put at the interface by hand. The potentials have no explicit long-range electrostatics. PET-MAD's energies favour large dipoles more than r²SCAN's do, so it probably exaggerates differences between layers. The slab's free faces can set its gap. The melt's height is fixed by an assumed volume for each oxide, which the added thickness mostly repeats.", "note": "This is one small glass. Its step scatters from glass to glass by 0.6 to 1.2 V, depending on the layer, so only the mean of many is a prediction. A state's shares are as the DFT code divides it among the atoms, and another division would give other shares.", "zero_of_the_shifts": "The blank only adds HfO₂ to HfO₂, which should shift nothing, yet its vacuum step lies 0.26 ± 0.05 V from that of the stack with no layer, for an unknown cause. So the zero of these shifts is unsure by about that much, and those from the blank were mostly more negative than the measured ones.", "threshold_shift_of_all_cells_V": {"mean": -0.368, "standard_error": 0.079, "cells": 126, "mean_from_the_stack_with_no_layer": -0.106}, "r2SCAN": {"vacuum_step_hafnia_less_silica_eV": -1.06, "slab_gap_eV": 3.282, "highest_filled_state_shares": {"O": 0.94, "Si": 0.0, "Hf": 0.06, "Al": 0.0, "Po": 0.0}, "lowest_empty_state_shares": {"O": 0.46, "Si": 0.03, "Hf": 0.05, "Al": 0.01, "Po": 0.46}, "threshold_shift_V": -0.206, "largest_force_left_eV_per_angstrom": 0.062, "dopants": {"Al": {"effective_coordination_number": 4.5, "oxygen_bond_angstrom": 1.821, "share_of_its_oxygens_on_Si": 0.42, "share_of_its_oxygens_on_Hf": 0.47}, "Po": {"effective_coordination_number": 4.35, "oxygen_bond_angstrom": 2.103, "share_of_its_oxygens_on_Si": 0.22, "share_of_its_oxygens_on_Hf": 0.56}}, "Si_O_Si_bridges": 43, "oxygens_on_one_Si": 11, "O_O_bonds": 0}, "structure_from_the_learned_potentials": {"cell_angstrom": [10.5, 10.5, 29.0], "elements": "O O Si O O O O O O Si Si O Si Si Si O O O Si O O O Si O O O Si Si O O Si O O O Si O Si O O Si O O O O O Si O Si O Si Si O O Si Si Si O O O O O Si O O O O Si Si O O O O Hf O O Hf Hf O O Hf O O O Hf O O O O O O O O O Hf O O O Hf Hf O O Hf O Hf O O Hf O Hf O Hf O O O Hf O Hf Hf O O O O O Hf Hf O Hf Hf Hf Hf O O O O O O Hf O O O O Hf O O Al O O Al O O Al O O O O O O O Po O Al O Al Al Po", "tags": "011110111000001011111011111000010110111000100010011000110110111011010101211221211111222112112222112221111222212121111222221121121111112211222222111111111111111111111", "positions_angstrom": [[4.499, 5.243, 8.239], [1.753, 2.63, 10.068], [6.9, 0.596, 16.339], [6.853, 6.506, 12.577], [6.008, 8.76, 14.008], [5.368, 9.921, 8.069], [7.788, 10.387, 15.134], [9.901, 0.268, 12.217], [2.16, 6.704, 13.833], [0.792, 3.009, 8.89], [7.914, 2.068, 6.615], [8.447, 5.785, 8.748], [2.76, 0.124, 5.875], [0.438, 2.083, 6.105], [8.426, 4.418, 9.754], [2.792, 8.955, 5.461], [0.741, 4.584, 14.36], [0.824, 8.662, 12.754], [2.358, 8.34, 13.259], [8.564, 4.938, 11.266], [3.024, 7.597, 11.794], [0.823, 3.657, 5.72], [6.463, 7.382, 11.149], [6.166, 0.982, 10.091], [8.65, 8.822, 13.337], [10.396, 10.143, 14.764], [1.625, 3.277, 11.563], [3.788, 9.513, 8.262], [1.086, 4.467, 8.171], [6.609, 2.054, 5.61], [2.963, 7.455, 6.292], [5.498, 8.64, 11.334], [4.731, 3.863, 5.985], [5.623, 2.377, 12.239], [5.374, 4.938, 9.661], [4.02, 1.155, 5.456], [4.392, 3.421, 12.289], [3.4, 9.667, 12.754], [5.775, 6.451, 10.056], [8.201, 5.135, 7.292], [9.337, 1.757, 5.862], [6.716, 5.608, 6.722], [8.177, 2.116, 11.485], [8.079, 3.522, 7.319], [2.84, 0.066, 7.494], [6.01, 0.874, 8.485], [6.775, 4.033, 9.583], [5.057, 2.26, 6.143], [9.622, 5.495, 6.521], [9.465, 1.798, 12.423], [6.703, 1.416, 11.557], [3.342, 8.028, 7.769], [1.396, 0.926, 5.415], [5.08, 5.308, 6.71], [3.867, 8.913, 11.348], [8.487, 6.385, 11.986], [7.493, 1.018, 7.806], [2.954, 2.673, 12.247], [7.139, 10.424, 17.804], [1.676, 6.366, 6.309], [4.519, 4.341, 10.924], [7.315, 9.639, 13.734], [9.697, 3.381, 9.477], [4.261, 6.503, 5.912], [3.525, 9.558, 9.892], [8.071, 7.574, 10.894], [0.707, 5.04, 6.658], [10.115, 9.553, 13.255], [0.707, 1.94, 7.687], [1.498, 4.863, 11.627], [5.08, 1.998, 7.756], [6.922, 0.192, 12.595], [9.07, 4.891, 22.046], [1.842, 0.132, 16.955], [8.986, 8.363, 16.508], [3.819, 2.305, 23.152], [7.319, 2.306, 23.154], [7.888, 1.92, 16.349], [5.568, 6.254, 23.527], [0.55, 8.963, 16.462], [0.13, 6.957, 15.597], [3.117, 7.78, 19.576], [4.666, 8.138, 16.136], [8.91, 6.232, 16.538], [0.315, 9.028, 21.77], [9.071, 3.449, 23.576], [3.818, 9.027, 21.767], [0.241, 2.27, 15.858], [3.792, 2.363, 18.732], [3.822, 6.306, 21.568], [8.597, 4.354, 15.505], [1.989, 10.448, 19.945], [7.313, 9.026, 21.769], [9.063, 10.14, 22.054], [7.316, 6.307, 21.568], [9.064, 1.006, 23.526], [9.028, 4.792, 19.977], [1.344, 7.19, 19.374], [5.566, 10.144, 22.056], [7.323, 3.777, 21.76], [2.068, 3.447, 23.57], [0.218, 0.576, 19.073], [5.683, 0.111, 19.993], [7.41, 1.302, 19.475], [6.502, 2.712, 18.497], [0.319, 6.308, 21.567], [5.571, 4.894, 22.045], [5.567, 1.009, 23.533], [0.315, 7.55, 23.156], [5.541, 3.557, 16.237], [3.817, 7.552, 23.156], [2.854, 3.649, 16.534], [9.063, 8.695, 23.581], [5.623, 4.932, 19.845], [7.372, 5.886, 19.435], [0.115, 4.959, 17.287], [3.622, 10.142, 15.937], [0.317, 2.304, 23.15], [2.066, 6.252, 23.523], [3.821, 3.776, 21.758], [2.067, 1.005, 23.523], [0.315, 1.057, 21.567], [0.18, 8.85, 18.66], [8.484, 8.851, 18.34], [7.313, 7.551, 23.158], [3.144, 1.568, 15.344], [0.112, 3.909, 19.022], [2.066, 10.139, 22.051], [3.826, 0.578, 19.422], [4.568, 7.703, 18.19], [6.551, 7.726, 18.796], [9.3, 2.163, 19.316], [1.58, 5.141, 19.687], [4.106, 9.762, 17.897], [3.824, 1.057, 21.569], [2.066, 8.694, 23.579], [4.823, 3.95, 18.194], [1.823, 7.434, 17.401], [7.314, 1.057, 21.57], [0.319, 3.777, 21.756], [5.564, 8.698, 23.585], [2.07, 4.891, 22.045], [9.067, 6.254, 23.525], [5.569, 3.451, 23.571], [4.078, 3.104, 15.288], [2.312, 8.933, 14.91], [7.456, 4.985, 17.644], [0.894, 5.755, 12.976], [4.324, 5.839, 17.591], [8.992, 6.889, 18.55], [9.471, 0.984, 15.621], [8.886, 10.204, 19.883], [5.422, 0.647, 15.828], [9.127, 2.092, 14.0], [1.151, 2.273, 18.362], [0.251, 2.716, 12.205], [9.774, 0.124, 17.242], [4.403, 4.038, 13.802], [5.492, 6.908, 14.662], [9.779, 6.429, 12.881], [1.846, 2.041, 16.634], [7.185, 6.686, 15.573], [7.306, 3.59, 16.561], [9.967, 3.484, 14.843], [1.794, 5.758, 15.954]]}, "structure_after_r2SCAN": {"cell_angstrom": [10.5, 10.5, 29.0], "elements": "O O Si O O O O O O Si Si O Si Si Si O O O Si O O O Si O O O Si Si O O Si O O O Si O Si O O Si O O O O O Si O Si O Si Si O O Si Si Si O O O O O Si O O O O Si Si O O O O Hf O O Hf Hf O O Hf O O O Hf O O O O O O O O O Hf O O O Hf Hf O O Hf O Hf O O Hf O Hf O Hf O O O Hf O Hf Hf O O O O O Hf Hf O Hf Hf Hf Hf O O O O O O Hf O O O O Hf O O Al O O Al O O Al O O O O O O O Po O Al O Al Al Po", "tags": "011110111000001011111011111000010110111000100010011000110110111011010101211221211111222112112222112221111222212121111222221121121111112211222222111111111111111111111", "positions_angstrom": [[4.499, 5.243, 8.239], [1.783, 2.709, 10.07], [7.013, 0.861, 16.225], [6.942, 6.642, 12.501], [6.12, 8.926, 13.883], [5.368, 9.921, 8.069], [7.882, 10.585, 15.053], [9.99, 0.506, 12.131], [2.24, 6.917, 13.814], [0.792, 3.009, 8.89], [7.914, 2.068, 6.615], [8.447, 5.785, 8.748], [2.76, 0.124, 5.875], [0.438, 2.083, 6.105], [8.444, 4.439, 9.766], [2.792, 8.955, 5.461], [0.819, 4.829, 14.313], [0.946, 8.894, 12.691], [2.468, 8.541, 13.226], [8.632, 5.031, 11.25], [3.148, 7.734, 11.804], [0.823, 3.657, 5.72], [6.542, 7.483, 11.062], [6.169, 1.055, 10.081], [8.774, 9.029, 13.248], [10.506, 10.394, 14.664], [1.678, 3.457, 11.524], [3.788, 9.513, 8.262], [1.086, 4.467, 8.171], [6.609, 2.054, 5.61], [2.963, 7.455, 6.292], [5.596, 8.76, 11.223], [4.731, 3.863, 5.985], [5.635, 2.506, 12.202], [5.406, 5.015, 9.642], [4.02, 1.155, 5.456], [4.425, 3.575, 12.262], [3.53, 9.838, 12.697], [5.84, 6.533, 9.991], [8.201, 5.135, 7.292], [9.337, 1.757, 5.862], [6.716, 5.608, 6.722], [8.191, 2.304, 11.422], [8.079, 3.522, 7.319], [2.84, 0.066, 7.494], [6.01, 0.874, 8.485], [6.787, 4.075, 9.614], [5.057, 2.26, 6.143], [9.622, 5.495, 6.521], [9.502, 2.022, 12.348], [6.73, 1.572, 11.509], [3.342, 8.028, 7.769], [1.396, 0.926, 5.415], [5.08, 5.308, 6.71], [3.974, 9.037, 11.315], [8.567, 6.512, 11.901], [7.493, 1.018, 7.806], [2.974, 2.843, 12.261], [7.261, 10.742, 17.71], [1.676, 6.366, 6.309], [4.527, 4.473, 10.899], [7.427, 9.819, 13.661], [9.706, 3.391, 9.473], [4.261, 6.503, 5.912], [3.524, 9.631, 9.873], [8.149, 7.676, 10.785], [0.707, 5.04, 6.658], [10.224, 9.786, 13.165], [0.707, 1.94, 7.687], [1.61, 5.046, 11.576], [5.08, 1.998, 7.756], [7.011, 0.365, 12.533], [9.265, 5.3, 21.944], [1.943, 0.42, 16.857], [9.109, 8.66, 16.428], [4.013, 2.713, 23.05], [7.513, 2.714, 23.052], [8.005, 2.169, 16.208], [5.762, 6.662, 23.425], [0.674, 9.22, 16.369], [0.23, 7.217, 15.518], [3.256, 8.135, 19.479], [4.834, 8.46, 16.064], [9.036, 6.522, 16.469], [0.509, 9.436, 21.668], [9.266, 3.857, 23.474], [4.013, 9.435, 21.666], [0.344, 2.518, 15.741], [4.025, 2.783, 18.656], [4.017, 6.714, 21.466], [8.724, 4.599, 15.512], [2.183, 10.837, 19.838], [7.507, 9.434, 21.667], [9.258, 10.548, 21.952], [7.511, 6.715, 21.466], [9.258, 1.414, 23.424], [9.225, 5.163, 19.873], [1.487, 7.534, 19.289], [5.761, 10.552, 21.955], [7.517, 4.185, 21.658], [2.262, 3.855, 23.468], [0.409, 0.894, 18.938], [5.863, 0.53, 19.889], [7.606, 1.645, 19.371], [6.779, 3.082, 18.313], [0.513, 6.716, 21.465], [5.766, 5.302, 21.943], [5.762, 1.417, 23.431], [0.51, 7.959, 23.055], [5.677, 3.89, 16.153], [4.011, 7.96, 23.054], [2.922, 3.966, 16.387], [9.257, 9.103, 23.479], [5.812, 5.298, 19.765], [7.562, 6.262, 19.36], [0.242, 5.24, 17.269], [3.735, 10.429, 15.86], [0.511, 2.712, 23.048], [2.261, 6.66, 23.421], [4.015, 4.184, 21.656], [2.261, 1.413, 23.422], [0.509, 1.465, 21.465], [0.335, 9.184, 18.581], [8.63, 9.204, 18.239], [7.508, 7.959, 23.056], [3.274, 1.853, 15.286], [0.313, 4.22, 18.999], [2.261, 10.547, 21.95], [4.007, 0.991, 19.331], [4.724, 8.068, 18.12], [6.696, 8.082, 18.713], [9.499, 2.507, 19.208], [1.784, 5.494, 19.609], [4.243, 10.117, 17.824], [4.019, 1.465, 21.467], [2.261, 9.103, 23.477], [5.05, 4.365, 18.113], [1.924, 7.697, 17.312], [7.508, 1.465, 21.468], [0.513, 4.185, 21.654], [5.758, 9.106, 23.484], [2.265, 5.299, 21.943], [9.262, 6.662, 23.423], [5.764, 3.859, 23.469], [4.214, 3.385, 15.243], [2.438, 9.158, 14.862], [7.523, 5.352, 17.574], [0.998, 5.959, 12.914], [4.474, 6.204, 17.46], [9.147, 7.24, 18.461], [9.576, 1.233, 15.523], [9.052, 10.576, 19.774], [5.534, 0.926, 15.72], [9.182, 2.32, 13.925], [1.345, 2.594, 18.242], [0.26, 2.984, 12.151], [9.888, 0.407, 17.147], [4.492, 4.262, 13.731], [5.617, 7.157, 14.662], [9.879, 6.614, 12.762], [1.948, 2.342, 16.504], [7.331, 6.988, 15.485], [7.443, 3.834, 16.594], [10.039, 3.727, 14.755], [1.88, 5.996, 15.897]]}, "run_times": ["melt and quench of 2 cells with the learned potential PET-MAD, 64 runs (165 atoms): 3,810 to 7,407 s each on 4 vCPUs (AMD EPYC).", "r²SCAN relaxation, 127 runs (165 atoms): 298 to 1,766 s each on 16 vCPUs (AMD EPYC, Intel Xeon).", "HSE06 single point, 4 runs (165 atoms): 636 to 881 s each on 16 vCPUs (AMD EPYC, Intel Xeon)."]}